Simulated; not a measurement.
{"formula": "Cs2AgCeI6", "space_group": "Fm-3m", "property": "refractive index and optical absorption", "method": {"name": "r²SCAN+U by independent particles, moved to HSE06's gap, without excitons, local fields, phonons or spin–orbit coupling", "program": "dft", "known_error": "We have no test on magnets, and in our tests on 54 other crystals with direct gaps over 1.2 eV, it missed the refractive index measured below the gap by 3% on average."}, "notes": ["In a magnet one shift for all transitions is crude, and those within an ion's own shell, which colour many such crystals, are missing. If p, d or f levels of I form a band edge, spin–orbit coupling mixes them, which can brighten a weak or forbidden transition, though not one that parity forbids. r²SCAN+U misplaces the f levels of Ce, so the transitions from or to them are unreliable.", "Spin–orbit coupling, which is left out, splits a partly filled f shell, and may change the gap and this spectrum markedly.", "The onsets share the error of HSE06's gap. We have no test on such magnets, and in our tests on 44 magnetic insulators of 3d metals HSE06 missed the measured gap by 0.7 eV on average.", "The remaining notes are on the crystal's structure and ground state.", "In our tests on UO₂, CeO₂ and CeF₃, the gap in r²SCAN+U was about 1 to 3 eV too narrow (against the measured gaps in Chen and Kaltsoyannis, J. Phys. Chem. C 126, 11426, 2022; Lukens et al., Chemical Science, 2023; and Itoh et al., Journal of Luminescence, 2009).", "r²SCAN+U can choose the wrong magnetic order, or give one to a crystal that really has none."], "caution": "The crystal's structure or ground state is in some doubt; see the notes after the results.", "structure": {"cell": {"a": 12.291}, "sites": [["Cs", "8c", 0.25, 0.25, 0.25], ["Ag", "4a", 0, 0, 0], ["Ce", "4b", 0.5, 0.5, 0.5], ["I", "24e", 0.2459, 0, 0]], "relaxed_in": "r²SCAN+U (U = 1 eV on Ce)", "starting_structure": "a calculated one from the Materials Project"}, "values": {"refractive_index_at_long_wavelengths": 1.85, "electronic_permittivity": 3.43, "refractive_index_at_589_nm": 1.9, "abbe_number": 27, "onset_of_direct_absorption_at_1_per_μm_eV": 4.45, "onset_above_band_gap_eV": 0.65, "onset_of_direct_absorption_at_10_per_μm_eV": 5.5, "direct_absorption_at_589_nm_per_μm": 0, "efficiency_of_an_ideal_solar_cell_0.5_μm_thick_by_direct_absorption_percent": 0.0}, "ground_state": {"method": "r²SCAN+U", "program": "dft", "energy_above_hull_meV_per_atom": 18, "magnetic_order": "ferromagnetic", "kind_of_order_is_decided_in_this_method": false}, "notes_on_the_results": {"notes": ["Every transition is moved up by 1.92 eV, which makes the least direct gap 3.95 eV, as in HSE06. The band gap in HSE06 is 3.80 eV, and without a phonon or the flip of a spin nothing is absorbed between the two.", "The transition across r²SCAN+U's least direct gap, at L, is forbidden or nearly so: its Kane energy 2|p|²/m is under 0.01 eV. The first transition at that point whose mean Kane energy is 1 eV or more lies 1.54 eV higher.", "Direct absorption that is under 1 per μm, but can still matter in a thick piece, begins at the least direct gap of 3.95 eV.", "Up to 11 eV, the mean ε₂, smoothed by 0.1 eV, has peaks of 4.7 at 6.4 eV and 5.3 at 8.5 eV.", "The remaining notes are on the crystal's structure and ground state.", "The magnetic order is undecided, since the lowest states are too close to rank with confidence. The spins lie 8.7 Å or more apart and hardly couple, so they would be paramagnetic at all but the lowest temperatures."]}, "run_times": {"this_property": ["HSE06 single point with band energies (10 atoms, 16 k-points, bands at 2 k-points, spin-polarised): 98 s on 16 vCPUs (Intel Xeon).", "r²SCAN+U single point with independent-particle optics, 2 runs (10 atoms, 108 k-points, spin-polarised): 2.7 min (1 k-point for the optics, 36 empty bands) and 16 min (88 empty bands, k·p interpolation between the k-points) on 4 vCPUs (Intel Xeon).", "Together these used 1.7 vCPU-hours."]}}